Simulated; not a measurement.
{"material": "amorphous SiO₂/largely crystalline HfO₂ with an oxide layer of 75% V and 25% Dy", "family": "dipole layers between amorphous silica and largely crystalline hafnia", "design": {"dopant": "V", "codopant": "Dy", "share": 25}, "added_cations_1e14_per_cm2": {"Dy": 1.81, "V": 5.44}, "method": "Learned potentials made this structure. NEP89 quenched the two films, and PET-MAD relaxed them, and then, with every mass set to 25 u, melted the middle of the stack at 5000 K, held it at 3200 K for 4.5 ps, cooled it to 1400 K in 9 ps and then to 100 K, and relaxed it. r²SCAN in our DFT code at 500 eV (PAW, Γ point, dipole correction) then relaxed it for up to 12 steps, towards 0.12 eV/Å. Atoms tagged 0 stayed where the potentials put them, and those tagged 2 moved as one body. The undoped stacks' and crystalline oxides' values were calculated beforehand in our DFT code, with the same PAW files. A threshold shift is the vacuum step of a blank, which is the same stack with a layer of HfO₂, less this stack's. The learned potential is poor for open 4f shells, so it melted Y in place of Dy, and only the DFT relaxation tells the two apart. There Dy is trivalent, with its 4f electrons held in the core, so their levels are left out of the gap.", "check_against_measurements": "This method missed its check: for six elements, differences between mean shifts were 0.32 V off, where 0.25 was allowed and predicting no change gives 0.44. That supports a large change's direction, and not its size. The other quantities are unchecked. Measured with Dy alone, in other stacks: about −0.25 V from a 1 nm cap, of which an unknown share reached the interface (Van Elshocht et al., Journal of Vacuum Science and Technology B 27, 209, 2009). No measured shift was compared for V.", "limits": "There is no silicon channel, gate metal or fixed charge, and the layer was put at the interface by hand. The potentials have no explicit long-range electrostatics. PET-MAD's energies favour large dipoles more than r²SCAN's do, so it probably exaggerates differences between layers. The slab's free faces can set its gap. The melt's height is fixed by an assumed volume for each oxide, which the added thickness mostly repeats.", "note": "This is one small glass. Its step scatters from glass to glass by 0.6 to 1.2 V, depending on the layer, so only the mean of many is a prediction. A state's shares are as our DFT code divides it among the atoms, and another division would give other shares.", "caution": "Some of these results are doubtful; see the notes after them.", "zero_of_the_shifts": "The blank only adds HfO₂ to HfO₂, which should shift nothing, yet its vacuum step lies 0.26 ± 0.05 V from that of the stack with no layer, for an unknown cause. So the zero of these shifts is unsure by about that much, and those from the blank were mostly more negative than the measured ones. This layer's mean shift is negative from the blank and positive from the stack with no layer, so the calculation doesn't show which way it moves a threshold.", "threshold_shift_of_all_cells_V": {"mean": -0.246, "standard_error": 0.07, "cells": 124, "mean_from_the_stack_with_no_layer": 0.017}, "r2SCAN": {"vacuum_step_hafnia_less_silica_eV": -0.943, "slab_gap_eV": 1.87, "highest_filled_state_shares": {"Si": 0.0, "O": 0.94, "Hf": 0.05, "V": 0.01, "Dy": 0.0}, "lowest_empty_state_shares": {"Si": 0.01, "O": 0.25, "Hf": 0.01, "V": 0.72, "Dy": 0.01}, "threshold_shift_V": 0.322, "largest_force_left_eV_per_angstrom": 0.082, "dopants": {"Dy": {"effective_coordination_number": 5.12, "oxygen_bond_angstrom": 2.272, "share_of_its_oxygens_on_Si": 0.6, "share_of_its_oxygens_on_Hf": 0.4}, "V": {"effective_coordination_number": 4.11, "oxygen_bond_angstrom": 1.736, "share_of_its_oxygens_on_Si": 0.23, "share_of_its_oxygens_on_Hf": 0.65}}, "Si_O_Si_bridges": 43, "oxygens_on_one_Si": 10, "O_O_bonds": 0}, "structure_from_the_learned_potentials": {"cell_angstrom": [10.5, 10.5, 30.0], "elements": "Si O O Si Si O O O O Si O O O Si O Si O Si O O O O Si O Si Si Si Si O O Si O O O Si Si Si Si O O O O Si O O O Si O O O O O O O O Si O O O O O O O O O Si O Si O Si O Si O O O Hf O O Hf O Hf Hf Hf O O Hf Hf O Hf O O O Hf O Hf O O O O O Hf Hf O O Hf O Hf O O O O O O Hf Hf O O Hf O O O O O Hf O Hf O O O Hf O Hf O O O Hf Hf O O Hf O O O O O V O O O Dy O O O O O O V O Dy O O V O O V O O V V O", "tags": "01111010111010101101110001110011001101001000010100111111110111100010000121221121212121122221121111212221221111211112212212112222221221121211212111111111111111111111111111", "positions_angstrom": [[6.169, 8.598, 8.569], [0.569, 0.263, 11.599], [9.938, 3.162, 9.824], [9.78, 10.095, 10.932], [9.365, 4.096, 15.92], [3.147, 6.063, 6.81], [1.673, 7.315, 11.369], [7.966, 6.501, 6.066], [5.503, 8.19, 10.026], [8.185, 8.047, 12.291], [5.621, 5.189, 13.745], [3.481, 0.656, 8.23], [8.401, 4.419, 14.587], [1.668, 5.991, 7.5], [6.555, 8.0, 12.613], [1.436, 3.488, 6.201], [2.837, 9.552, 12.096], [1.979, 0.372, 12.38], [7.749, 8.847, 8.76], [3.668, 4.382, 15.216], [4.966, 1.295, 10.236], [10.191, 5.751, 10.463], [9.06, 3.06, 6.547], [9.16, 4.525, 7.191], [2.323, 1.757, 8.417], [10.474, 4.199, 10.93], [5.75, 4.604, 12.158], [1.3, 6.121, 10.416], [2.502, 4.258, 5.188], [5.231, 5.897, 5.41], [8.858, 7.888, 9.458], [7.248, 3.992, 12.177], [0.892, 1.212, 8.939], [1.892, 6.64, 8.98], [5.474, 7.432, 11.46], [8.456, 3.557, 13.158], [6.396, 6.218, 6.554], [2.608, 7.994, 12.496], [6.425, 4.864, 7.491], [9.197, 1.808, 7.58], [5.843, 1.138, 20.455], [5.918, 7.503, 7.41], [6.14, 3.351, 6.914], [2.119, 2.193, 6.865], [5.834, 2.175, 7.984], [2.981, 2.777, 9.529], [3.899, 4.96, 5.837], [4.106, 7.406, 12.297], [10.445, 3.09, 5.606], [4.702, 3.563, 6.165], [1.877, 7.71, 13.86], [2.824, 1.664, 11.906], [1.606, 4.568, 10.97], [9.856, 3.817, 12.383], [5.794, 5.874, 11.182], [3.872, 2.351, 10.861], [4.588, 3.63, 11.598], [9.042, 0.722, 10.026], [7.493, 2.953, 6.032], [5.842, 5.288, 16.419], [8.218, 7.321, 10.844], [10.099, 8.841, 9.924], [9.043, 10.346, 17.128], [9.209, 6.753, 8.398], [0.376, 6.528, 6.579], [5.028, 0.92, 8.648], [8.772, 9.548, 12.089], [9.854, 1.72, 9.062], [5.696, 10.062, 8.148], [9.309, 6.097, 6.949], [1.32, 4.409, 7.561], [5.267, 4.38, 15.17], [7.364, 10.11, 22.994], [7.064, 9.054, 19.06], [2.11, 2.374, 24.76], [5.614, 3.746, 23.285], [7.466, 6.621, 18.573], [3.948, 8.703, 16.292], [3.866, 6.329, 24.388], [2.078, 8.54, 21.283], [2.114, 3.744, 23.287], [2.685, 7.77, 17.438], [9.113, 8.996, 23.287], [5.621, 3.557, 21.268], [5.616, 5.184, 24.811], [7.26, 2.554, 20.601], [0.276, 7.684, 20.531], [7.362, 7.584, 22.803], [0.366, 6.331, 24.388], [0.361, 7.583, 22.803], [9.114, 7.625, 24.76], [4.952, 0.265, 18.182], [0.378, 9.868, 17.999], [5.616, 10.434, 24.81], [2.1, 4.739, 19.405], [5.597, 6.387, 20.335], [6.616, 8.524, 16.532], [9.099, 3.391, 21.112], [2.111, 7.624, 24.763], [7.146, 4.106, 19.258], [2.113, 8.995, 23.289], [7.366, 6.33, 24.387], [3.858, 7.583, 22.804], [2.06, 6.187, 16.241], [0.364, 1.081, 24.385], [0.364, 10.108, 22.997], [0.282, 2.208, 20.607], [5.518, 8.881, 21.158], [3.466, 0.44, 20.295], [3.525, 6.166, 18.573], [0.36, 2.332, 22.801], [6.836, 1.268, 16.923], [0.29, 3.591, 19.206], [9.194, 4.939, 19.237], [7.374, 7.717, 20.607], [9.114, 10.434, 24.811], [3.857, 2.332, 22.801], [5.528, 5.236, 18.694], [0.366, 4.86, 22.998], [2.114, 10.433, 24.811], [2.136, 3.125, 20.94], [5.611, 2.375, 24.756], [0.494, 6.054, 19.194], [3.726, 7.372, 20.726], [2.117, 5.182, 24.812], [3.864, 1.081, 24.386], [9.111, 2.375, 24.757], [3.864, 4.859, 22.997], [5.612, 7.625, 24.759], [9.114, 3.746, 23.285], [9.294, 2.51, 16.292], [7.365, 1.082, 24.384], [3.863, 10.108, 22.997], [8.463, 1.756, 19.088], [1.501, 8.496, 18.96], [5.613, 8.996, 23.286], [4.104, 2.346, 20.689], [7.359, 2.335, 22.8], [1.774, 2.771, 15.067], [5.303, 10.111, 16.318], [9.115, 5.184, 24.811], [9.118, 8.795, 21.19], [7.365, 4.861, 22.995], [4.04, 8.615, 19.103], [0.261, 4.752, 15.354], [2.182, 1.172, 15.413], [6.389, 10.445, 14.629], [4.151, 3.753, 19.194], [1.599, 0.371, 13.965], [7.064, 6.981, 15.021], [1.419, 0.744, 16.866], [9.509, 8.348, 18.665], [0.447, 0.561, 19.651], [5.649, 1.494, 12.694], [8.945, 6.322, 20.682], [2.415, 5.893, 20.97], [6.517, 1.533, 14.003], [8.764, 7.373, 16.288], [0.244, 7.169, 15.096], [1.026, 8.595, 16.504], [8.818, 7.334, 13.591], [7.991, 8.111, 17.788], [2.145, 3.864, 17.427], [3.853, 0.948, 15.553], [4.829, 10.088, 19.713], [8.206, 2.007, 13.563], [5.908, 2.912, 15.008], [2.06, 4.447, 15.922], [8.388, 1.398, 17.38], [8.968, 4.871, 17.247]]}, "structure_after_r2SCAN": {"cell_angstrom": [10.5, 10.5, 30.0], "elements": "Si O O Si Si O O O O Si O O O Si O Si O Si O O O O Si O Si Si Si Si O O Si O O O Si Si Si Si O O O O Si O O O Si O O O O O O O O Si O O O O O O O O O Si O Si O Si O Si O O O Hf O O Hf O Hf Hf Hf O O Hf Hf O Hf O O O Hf O Hf O O O O O Hf Hf O O Hf O Hf O O O O O O Hf Hf O O Hf O O O O O Hf O Hf O O O Hf O Hf O O O Hf Hf O O Hf O O O O O V O O O Dy O O O O O O V O Dy O O V O O V O O V V O", "tags": "01111010111010101101110001110011001101001000010100111111110111100010000121221121212121122221121111212221221111211112212212112222221221121211212111111111111111111111111111", "positions_angstrom": [[6.169, 8.598, 8.569], [0.57, 0.261, 11.596], [9.94, 3.181, 9.764], [9.781, 10.097, 10.926], [9.434, 3.919, 15.784], [3.147, 6.063, 6.81], [1.69, 7.272, 11.376], [7.966, 6.501, 6.066], [5.524, 8.184, 10.026], [8.229, 8.009, 12.266], [5.71, 5.097, 13.678], [3.481, 0.656, 8.23], [8.435, 4.305, 14.489], [1.668, 5.991, 7.5], [6.608, 7.912, 12.607], [1.436, 3.488, 6.201], [2.867, 9.531, 11.954], [2.006, 0.327, 12.331], [7.749, 8.847, 8.76], [3.716, 4.21, 15.014], [4.968, 1.288, 10.229], [10.201, 5.741, 10.472], [9.06, 3.06, 6.547], [9.16, 4.525, 7.191], [2.323, 1.757, 8.417], [10.493, 4.18, 10.892], [5.8, 4.557, 12.081], [1.311, 6.1, 10.409], [2.502, 4.258, 5.188], [5.231, 5.897, 5.41], [8.869, 7.9, 9.441], [7.293, 3.931, 12.054], [0.892, 1.212, 8.939], [1.892, 6.64, 8.98], [5.52, 7.394, 11.441], [8.472, 3.45, 13.052], [6.396, 6.218, 6.554], [2.662, 7.992, 12.442], [6.425, 4.864, 7.491], [9.197, 1.808, 7.58], [5.966, 0.861, 20.333], [5.918, 7.503, 7.41], [6.14, 3.351, 6.914], [2.119, 2.193, 6.865], [5.834, 2.175, 7.984], [2.988, 2.776, 9.518], [3.899, 4.96, 5.837], [4.148, 7.382, 12.262], [10.445, 3.09, 5.606], [4.702, 3.563, 6.165], [1.961, 7.757, 13.825], [2.827, 1.649, 11.895], [1.621, 4.542, 10.932], [9.893, 3.726, 12.328], [5.828, 5.841, 11.125], [3.872, 2.338, 10.85], [4.595, 3.622, 11.559], [9.04, 0.738, 10.04], [7.493, 2.953, 6.032], [5.867, 5.128, 16.337], [8.238, 7.305, 10.812], [10.106, 8.856, 9.903], [9.187, 10.131, 16.992], [9.209, 6.753, 8.398], [0.376, 6.528, 6.579], [5.028, 0.92, 8.648], [8.781, 9.524, 12.076], [9.854, 1.72, 9.062], [5.696, 10.062, 8.148], [9.309, 6.097, 6.949], [1.32, 4.409, 7.561], [5.313, 4.249, 15.07], [7.468, 9.813, 22.867], [7.177, 8.819, 18.96], [2.215, 2.077, 24.632], [5.719, 3.449, 23.157], [7.524, 6.407, 18.432], [4.076, 8.472, 16.158], [3.97, 6.032, 24.26], [2.19, 8.314, 21.155], [2.218, 3.447, 23.159], [2.802, 7.545, 17.299], [9.218, 8.699, 23.16], [5.729, 3.272, 21.141], [5.721, 4.887, 24.683], [7.355, 2.289, 20.458], [0.394, 7.367, 20.416], [7.467, 7.287, 22.676], [0.47, 6.034, 24.26], [0.466, 7.286, 22.675], [9.218, 7.328, 24.633], [5.146, 0.017, 18.037], [0.475, 9.613, 17.926], [5.72, 10.137, 24.682], [2.196, 4.488, 19.305], [5.681, 6.134, 20.231], [6.773, 8.364, 16.381], [9.211, 3.089, 20.967], [2.215, 7.327, 24.635], [7.217, 3.875, 19.16], [2.218, 8.698, 23.161], [7.47, 6.034, 24.259], [3.963, 7.286, 22.676], [2.158, 6.027, 16.066], [0.468, 0.784, 24.257], [0.468, 9.812, 22.869], [0.419, 1.943, 20.508], [5.608, 8.623, 21.024], [3.586, 0.187, 20.102], [3.598, 5.944, 18.495], [0.464, 2.035, 22.673], [6.976, 1.032, 16.623], [0.426, 3.296, 19.078], [9.306, 4.618, 19.122], [7.471, 7.445, 20.483], [9.218, 10.137, 24.683], [3.962, 2.035, 22.674], [5.614, 4.997, 18.599], [0.47, 4.563, 22.87], [2.219, 10.136, 24.684], [2.257, 2.877, 20.841], [5.716, 2.079, 24.628], [0.561, 5.764, 19.042], [3.794, 7.141, 20.582], [2.221, 4.886, 24.685], [3.969, 0.785, 24.258], [9.216, 2.079, 24.629], [3.969, 4.562, 22.87], [5.716, 7.328, 24.631], [9.219, 3.45, 23.157], [9.418, 2.314, 16.069], [7.469, 0.785, 24.256], [3.968, 9.812, 22.87], [8.514, 1.591, 18.834], [1.607, 8.208, 18.85], [5.718, 8.7, 23.159], [4.212, 2.076, 20.57], [7.464, 2.038, 22.673], [1.799, 2.596, 15.028], [5.41, 9.895, 16.157], [9.22, 4.887, 24.683], [9.229, 8.487, 21.062], [7.469, 4.564, 22.867], [4.179, 8.372, 18.951], [0.318, 4.616, 15.253], [2.252, 1.0, 15.385], [6.359, 10.274, 14.393], [4.233, 3.512, 19.101], [1.679, 0.226, 13.923], [7.188, 6.774, 14.923], [1.529, 0.548, 16.849], [9.613, 8.089, 18.538], [0.492, 0.282, 19.593], [5.636, 1.508, 12.625], [9.012, 6.024, 20.53], [2.418, 5.697, 20.849], [6.533, 1.41, 13.91], [8.878, 7.11, 16.196], [0.346, 7.032, 14.987], [1.151, 8.419, 16.408], [8.908, 7.261, 13.515], [8.089, 7.879, 17.682], [2.284, 3.736, 17.298], [3.921, 0.795, 15.515], [4.973, 9.834, 19.565], [8.21, 1.9, 13.427], [5.975, 2.79, 14.943], [2.131, 4.274, 15.782], [8.513, 1.187, 17.145], [9.002, 4.594, 17.152]]}, "notes_on_the_results": {"known_limit": "Where our DFT code holds a lanthanide's 4f shell in the core, it uses pslibrary's PAW files with an added f projector. That projector was set by agreement with VASP, so a repeat in VASP isn't wholly independent. "}, "run_times": ["melt and quench of 2 cells with the learned potential PET-MAD, 64 runs (170 atoms): 2,067 to 5,485 s each on 4 vCPUs (AMD EPYC, Intel Xeon).", "r²SCAN relaxation in our DFT code, 127 runs (170 atoms): 118 to 1,572 s each on 16 vCPUs (AMD EPYC, Intel Xeon).", "HSE06 single point in our DFT code, 4 runs (170 atoms): 917 to 1,765 s each on 16 vCPUs (AMD EPYC, Intel Xeon)."]}